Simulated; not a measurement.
{"property": "hyperfine couplings of a paramagnetic defect, as ESR and ENDOR would see them", "host": "α-quartz SiO₂", "formula": "SiO2", "defect": "C on a site of O next to an interstitial F", "symbol": "C_O–F_i", "charge": 0, "spin_S": "1/2", "method": "Every coupling is calculated by DFT, and not measured, in the plane-wave PAW program VASP 6.6.1 (a patched build), with the tensors as in Szász, Hornos, Marsman and Gali (Phys. Rev. B 88, 075202). Each is under its method's name: the screened hybrid HSE06; DD-PBE0, an unscreened hybrid with a share of 1/ε∞ = 0.417 of exact exchange (with ε∞ from r²SCAN in our DFT code); the meta-GGA r²SCAN; or the GGA PBEsol. With less exact exchange a trapped carrier tends to spread further. The cell has 144 sites, on r²SCAN's lattice from our DFT code, with the Γ point alone, a cutoff of 400 eV and the PAW files C, F, O and Si_GW. The starting structure and the spin came from an earlier search over sites, shapes and spins, in r²SCAN and HSE06 in our DFT code. HSE06 relaxed it at that spin, aiming at forces under 0.05 eV/Å. Each method was then made self-consistent at that one structure and spin, from HSE06's orbitals. The contact term includes VASP's perturbative term for the core's polarisation at C, F and O, which VASP finds with a GGA's potential in every method. It leaves out the frozen core's polarisation at Si. The calculation is scalar-relativistic, with no spin–orbit coupling, and so has no g shift and no orbital term. It has no vibrations either. Nuclear spins, moments and abundances are from EasySpin's table, after Stone (IAEA INDC(NDS)-0658 and 0650).", "lab_check": "For nuclei other than transition-metal guests' own, the method passed its check against 73 measured couplings of 45 centres: HSE06's median error in a coupling's size was 7%, with 65 within 30%. DD-PBE0's was 7%, r²SCAN's 10% and PBEsol's 19%. HSE06's median error in 16 measured quadrupole couplings' sizes was 8%, and 58 of 71 centres had the point group of their source's model. Signs weren't checked, and many of the measured values were read from abstracts or from others' tables. Another 8 measured centres have no finished calculation.", "known_error": "In tests in HSE06 on a few centres, the largest coupling of the atom with the most spin changed by up to 7% in a cell twice as large (5 centres, in SiC, AlN, Si₃N₄ and HfO₂), by up to 3% with a higher cutoff and finer grids (9 centres), and by under 1% when relaxed further (10). In the first two of those tests, weaker couplings changed by up to 11% and 6%. All of those were at the Γ point. For five more centres in smaller cells of InGaZnO₄, In₂O₃ and ZnO, three of them at a mean-value point, the higher cutoff and finer grids changed none by over 4%. In narrower gaps the spin reaches further, and the errors are larger: for Se⁺ in Si, in PBEsol, 512 sites on a mesh changed the nearest Si's coupling by about 20%, and a weaker one by over a factor of two. Each PAW file was tested on a few small radicals or free ions, against all-electron X2C in PySCF in the same functional, with the coupling's operator by our own code. Each isotope below has VASP's error in a for the worst test with s-like spin, and for the worst with pure p or d spin, whose a comes from polarisation alone, where there was such a test. Those errors are percentages of the all-electron HSE06 value, and a positive one lies on the side away from zero. With p or d spin, much of r²SCAN's and PBEsol's difference from HSE06 in a is this error in the core's treatment, so b and the atoms' spins compare the functionals more fairly. The field gradients weren't tested in that way. Quadrupole couplings of B, Zn, Ga, Ge and In may be somewhat off. Searching 61 defects again, with three times the random moves, found a lower state at 7 of their 183 stable charges (4%).", "definitions": "Couplings are for H = S·A·I, with the state's whole spin S, and include the sign of the isotope's magnetic moment. The isotropic part a is the contact term. The axial part b is half of the dipolar principal value of largest size, so an axial tensor has a + 2b along its axis and a − b across it. At g = 2, 28.0 MHz splits a line by 1 mT. Vzz is the electric field gradient's principal value of largest size, and η is |Vxx − Vyy|/|Vzz|. In the methods other than HSE06, b and Vzz are from the principal values whose axes lie nearest to HSE06's. An atom's spin is the net spin, in electrons, of all the space that is nearer to it than to any other atom, so a vacancy's is shared among its neighbours. The parts by angular momentum are those within its PAW sphere, which misses much of a diffuse orbital and can take in some of a neighbour's. Places are in Å from the defect's middle. They and the axes are in the Cartesian frame of the primitive cell below. A small v is a vacancy.", "notes": ["A list of an atom's neighbours stops at twelve, so more can lie within its range of lengths."], "structure_in_HSE06": {"in_words": "One F lies between the sites, with 1 C at 1.36 Å, 7 O at 2.53 to 3.14 Å and 4 Si at 2.59 to 2.97 Å. One C lies on a 2-fold site of O, with 1 F at 1.36 Å and 2 Si at 1.82 Å. Those two atoms are 1.36 Å apart.", "atoms_as_element_x_y_z_spin": ["F -0.64 -0.13 -0.17 0.10", "C 0.64 0.13 0.17 0.77", "Si 0.63 1.49 1.38 0.02", "Si 1.79 -1.06 -0.59 0.02"]}, "spin_on_all_atoms_by_element": {"HSE06": {"C": 0.77, "F": 0.1, "O": 0.09, "Si": 0.04}, "DD-PBE0": {"C": 0.79, "F": 0.09, "O": 0.08, "Si": 0.04}, "r²SCAN": {"C": 0.76, "F": 0.11, "O": 0.1, "Si": 0.03}, "PBEsol": {"C": 0.72, "F": 0.12, "O": 0.11, "Si": 0.05}}, "isotopes": {"¹⁹F": {"I": "1/2", "γ/2π_MHz/T": 40.078, "natural_abundance_percent": 100.0, "tests_on_radicals": {"with s-like spin": {"all_electron_a_in_HSE06_MHz": 999, "VASP's_error_percent": {"HSE06": -1, "r²SCAN": 7, "PBEsol": 0}}, "with pure p spin": {"all_electron_a_in_HSE06_MHz": 153, "VASP's_error_percent": {"HSE06": 32, "r²SCAN": 205, "PBEsol": 59}}, "VASP's_error_in_b_in_HSE06_percent": 1}}, "¹³C": {"I": "1/2", "γ/2π_MHz/T": 10.708, "natural_abundance_percent": 1.07, "tests_on_radicals": {"with s-like spin": {"all_electron_a_in_HSE06_MHz": 288, "VASP's_error_percent": {"HSE06": 1, "r²SCAN": 9, "PBEsol": 5}}, "with pure p spin": {"all_electron_a_in_HSE06_MHz": 83.2, "VASP's_error_percent": {"HSE06": 5, "r²SCAN": 40, "PBEsol": 19}}, "VASP's_error_in_b_in_HSE06_percent": 3}}, "²⁹Si": {"I": "1/2", "γ/2π_MHz/T": -8.465, "natural_abundance_percent": 4.6832, "tests_on_radicals": {"with s-like spin": {"all_electron_a_in_HSE06_MHz": -416, "VASP's_error_percent": {"HSE06": 1, "r²SCAN": -5, "PBEsol": 2}}, "with pure p spin": {"all_electron_a_in_HSE06_MHz": -145, "VASP's_error_percent": {"HSE06": 3, "r²SCAN": -15, "PBEsol": 8}}, "VASP's_error_in_b_in_HSE06_percent": -1}}, "¹⁷O": {"I": "5/2", "γ/2π_MHz/T": -5.774, "Q_barn": -0.0256, "natural_abundance_percent": 0.038, "tests_on_radicals": {"with s-like spin": {"all_electron_a_in_HSE06_MHz": -275, "VASP's_error_percent": {"HSE06": 3, "r²SCAN": 15, "PBEsol": 6}}, "with pure p spin": {"all_electron_a_in_HSE06_MHz": -58.8, "VASP's_error_percent": {"HSE06": 5, "r²SCAN": 69, "PBEsol": 19}}, "VASP's_error_in_b_in_HSE06_percent": 2}}}, "about_the_shells": "No symmetry was imposed on the runs. The approximate point group has those of the crystal's operations that keep the nearby atoms within 0.07 Å (0.2 Å in a flexible network, if its bonds match), and the main spins and their couplings within 15%, in HSE06 or on a mesh if one was run. Spins and tensors are averaged over it, since the supercell and its k-point often have less symmetry than the defect. Where they split like nuclei by more than that, the group found is too low. A shell is the nuclei of one element that lie about as far from the defect's middle and whose principal values match within about 5% of the largest, by symmetry or by chance. Its values are their mean, and its place, neighbours and axis are those of one of them. Only the defect's own atoms, those with the most spin and the most strongly coupled are given, and none that lies nearly as close to the defect's image in the next cell. The values are for one frozen structure, whose spin can be gathered on fewer atoms than ESR finds. A real centre that hops or tunnels between like distortions shows their average, and one on another of the host's sites may differ.", "approximate_point_group": "C1", "shells": [{"nucleus": "¹⁹F", "count": 1, "role": "the defect's own", "place_Å": "-0.64 -0.13 -0.17", "from_the_nearest_atom_with_the_most_spin_Å": 1.36, "neighbours": "1 C at 1.36 Å", "spin_on_each_atom": {"HSE06": 0.102, "DD-PBE0": 0.093, "r²SCAN": 0.107, "PBEsol": 0.118}, "spin_in_its_sphere_in_HSE06": {"s": 0.001, "p": 0.086}, "isotropic_a_MHz": {"HSE06": 134, "DD-PBE0": 171, "r²SCAN": 206, "PBEsol": 59.0}, "core's_part_of_a_in_HSE06_MHz": -145, "axial_b_MHz": {"HSE06": 228, "DD-PBE0": 217, "r²SCAN": 223, "PBEsol": 247}, "principal_values_in_HSE06_MHz": [589, -107, -79.9], "axis_of_b_in_HSE06": "-0.08 -0.64 0.77"}, {"nucleus": "¹³C", "count": 1, "role": "the defect's own and the one with the most spin in HSE06", "place_Å": "0.64 0.13 0.17", "neighbours": "1 F at 1.36 Å and 2 Si at 1.82 Å", "spin_on_each_atom": {"HSE06": 0.77, "DD-PBE0": 0.791, "r²SCAN": 0.763, "PBEsol": 0.722}, "spin_in_its_sphere_in_HSE06": {"s": 0.024, "p": 0.388}, "isotropic_a_MHz": {"HSE06": 73.3, "DD-PBE0": 87.4, "r²SCAN": 130, "PBEsol": 49.5}, "core's_part_of_a_in_HSE06_MHz": -84.6, "axial_b_MHz": {"HSE06": 74.1, "DD-PBE0": 75.4, "r²SCAN": 76.0, "PBEsol": 68.8}, "principal_values_in_HSE06_MHz": [222, -2.36, 0.8], "axis_of_b_in_HSE06": "-0.09 -0.64 0.77"}, {"nucleus": "²⁹Si", "count": 2, "place_Å": "1.79 -1.06 -0.59", "from_the_nearest_atom_with_the_most_spin_Å": 1.82, "neighbours": "3 O at 1.61 Å and 1 C at 1.82 Å", "spin_on_each_atom": {"HSE06": 0.019, "DD-PBE0": 0.018, "r²SCAN": 0.016, "PBEsol": 0.023}, "spin_in_its_sphere_in_HSE06": {"s": -0.005, "p": -0.004, "d": 0.009}, "isotropic_a_MHz": {"HSE06": 48.7, "DD-PBE0": 54.1, "r²SCAN": 52.4, "PBEsol": 40.6}, "axial_b_MHz": {"HSE06": -2.05, "DD-PBE0": -2.09, "r²SCAN": -2.1, "PBEsol": -2.02}, "principal_values_in_HSE06_MHz": [52.2, 49.4, 44.6], "axis_of_b_in_HSE06": "-0.28 -0.51 0.81"}, {"nucleus": "¹⁷O", "count": 1, "place_Å": "-0.37 1.02 2.56", "from_the_nearest_atom_with_the_most_spin_Å": 2.74, "neighbours": "2 Si at 1.61 to 1.62 Å", "spin_on_each_atom": {"HSE06": 0.013, "DD-PBE0": 0.012, "r²SCAN": 0.015, "PBEsol": 0.016}, "spin_in_its_sphere_in_HSE06": {"s": 0.001, "p": 0.009}, "isotropic_a_MHz": {"HSE06": -9.27, "DD-PBE0": -9.27, "r²SCAN": -10.5, "PBEsol": -9.2}, "core's_part_of_a_in_HSE06_MHz": 1.34, "axial_b_MHz": {"HSE06": -2.16, "DD-PBE0": -2.04, "r²SCAN": -2.48, "PBEsol": -2.43}, "principal_values_in_HSE06_MHz": [-13.6, -7.15, -7.07], "axis_of_b_in_HSE06": "-0.38 0.72 0.59", "quadrupole_coupling_eQVzz/h_MHz": {"HSE06": -5.15, "DD-PBE0": -5.25, "r²SCAN": -4.89, "PBEsol": -4.83}, "η_in_HSE06": 0.2}, {"nucleus": "¹⁷O", "count": 1, "place_Å": "2.78 -1.59 0.57", "from_the_nearest_atom_with_the_most_spin_Å": 2.77, "neighbours": "2 Si at 1.61 Å", "spin_on_each_atom": {"HSE06": 0.017, "DD-PBE0": 0.016, "r²SCAN": 0.019, "PBEsol": 0.021}, "spin_in_its_sphere_in_HSE06": {"s": 0.001, "p": 0.011}, "isotropic_a_MHz": {"HSE06": -6.64, "DD-PBE0": -6.68, "r²SCAN": -7.33, "PBEsol": -6.51}, "core's_part_of_a_in_HSE06_MHz": 1.91, "axial_b_MHz": {"HSE06": -2.74, "DD-PBE0": -2.55, "r²SCAN": -3.13, "PBEsol": -3.15}, "principal_values_in_HSE06_MHz": [-12.1, -3.97, -3.83], "axis_of_b_in_HSE06": "0.90 -0.32 -0.30", "quadrupole_coupling_eQVzz/h_MHz": {"HSE06": -4.83, "DD-PBE0": -4.93, "r²SCAN": -4.58, "PBEsol": -4.55}, "η_in_HSE06": 0.34}, {"nucleus": "¹⁷O", "count": 1, "place_Å": "0.06 2.82 0.64", "from_the_nearest_atom_with_the_most_spin_Å": 2.79, "neighbours": "2 Si at 1.61 to 1.62 Å", "spin_on_each_atom": {"HSE06": 0.017, "DD-PBE0": 0.016, "r²SCAN": 0.019, "PBEsol": 0.021}, "spin_in_its_sphere_in_HSE06": {"s": 0.001, "p": 0.012}, "isotropic_a_MHz": {"HSE06": -4.74, "DD-PBE0": -5.07, "r²SCAN": -5.51, "PBEsol": -4.27}, "core's_part_of_a_in_HSE06_MHz": 2.18, "axial_b_MHz": {"HSE06": -2.99, "DD-PBE0": -2.8, "r²SCAN": -3.43, "PBEsol": -3.42}, "principal_values_in_HSE06_MHz": [-10.7, -1.78, -1.7], "axis_of_b_in_HSE06": "-0.36 0.76 0.54", "quadrupole_coupling_eQVzz/h_MHz": {"HSE06": -5.33, "DD-PBE0": -5.43, "r²SCAN": -5.05, "PBEsol": -5.02}, "η_in_HSE06": 0.26}, {"nucleus": "¹⁷O", "count": 1, "place_Å": "2.67 -0.41 -1.77", "from_the_nearest_atom_with_the_most_spin_Å": 2.86, "neighbours": "2 Si at 1.61 Å", "spin_on_each_atom": {"HSE06": 0.018, "DD-PBE0": 0.017, "r²SCAN": 0.02, "PBEsol": 0.022}, "spin_in_its_sphere_in_HSE06": {"p": 0.014}, "isotropic_a_MHz": {"HSE06": -3.29, "DD-PBE0": -3.69, "r²SCAN": -3.96, "PBEsol": -2.79}, "core's_part_of_a_in_HSE06_MHz": 2.42, "axial_b_MHz": {"HSE06": -3.26, "DD-PBE0": -3.06, "r²SCAN": -3.67, "PBEsol": -3.71}, "principal_values_in_HSE06_MHz": [-9.82, -0.08, 0.01], "axis_of_b_in_HSE06": "0.77 -0.47 -0.42", "quadrupole_coupling_eQVzz/h_MHz": {"HSE06": -5.05, "DD-PBE0": -5.15, "r²SCAN": -4.8, "PBEsol": -4.77}, "η_in_HSE06": 0.28}, {"nucleus": "¹⁷O", "count": 1, "place_Å": "3.14 2.12 -1.18", "from_the_nearest_atom_with_the_most_spin_Å": 3.47, "neighbours": "2 Si at 1.61 to 1.62 Å", "spin_on_each_atom": {"HSE06": 0.006, "DD-PBE0": 0.005, "r²SCAN": 0.006, "PBEsol": 0.006}, "spin_in_its_sphere_in_HSE06": {"p": 0.002}, "isotropic_a_MHz": {"HSE06": -1.99, "DD-PBE0": -1.91, "r²SCAN": -2.52, "PBEsol": -2.17}, "core's_part_of_a_in_HSE06_MHz": 0.25, "axial_b_MHz": {"HSE06": -0.56, "DD-PBE0": -0.55, "r²SCAN": -0.64, "PBEsol": -0.55}, "principal_values_in_HSE06_MHz": [-3.12, -1.45, -1.41], "axis_of_b_in_HSE06": "0.80 0.41 -0.43", "quadrupole_coupling_eQVzz/h_MHz": {"HSE06": -5.44, "DD-PBE0": -5.53, "r²SCAN": -5.2, "PBEsol": -5.17}, "η_in_HSE06": 0.22}], "agreement_between_methods": {"about": "Each is against HSE06. The overlap is 1 − Σ|s − s′|/Σ(|s| + |s′|) over all atoms, and is 1 where their spins are the same. The counts and the mean are over the shells above that have a principal value of 5 MHz or more in HSE06, and the mean is of the changes' sizes, in the principal value whose axis lies nearest to that of HSE06's largest.", "DD-PBE0": {"overlap_of_the_atoms'_spins": 0.98, "shells_with_the_same_sign_of_a": "7 of 7", "same_strongest_shell": true, "mean_change_in_the_largest_principal_value_percent": 4}, "r²SCAN": {"overlap_of_the_atoms'_spins": 0.99, "shells_with_the_same_sign_of_a": "7 of 7", "same_strongest_shell": true, "mean_change_in_the_largest_principal_value_percent": 15}, "PBEsol": {"overlap_of_the_atoms'_spins": 0.95, "shells_with_the_same_sign_of_a": "7 of 7", "same_strongest_shell": true, "mean_change_in_the_largest_principal_value_percent": 8}}, "host_crystal": {"space_group": "P3_221", "primitive_cell_Å": ["4.9192 0.0000 0.0000", "-2.4596 4.2602 0.0000", "0.0000 0.0000 5.4160"], "supercell_matrix": [[-2, 1, 0], [-2, -3, 0], [2, 1, 2]], "nearest_image_Å": 13}, "run_times": ["a rough start in PBEsol or PBEsol+U, an HSE06 relaxation, and the couplings in HSE06 and then in the three other methods, in VASP (145 atoms): 4,549 s on 16 vCPUs (AMD EPYC)."]}